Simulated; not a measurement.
{"formula": "Sr3Mg7Zn2", "space_group": "R-3m", "property": "optical response and colour of a metal", "method": {"name": "r²SCAN", "program": "dft", "known_error": "In our tests on 21 metals, its reflectance near 633 nm missed the measured one by 4 percentage points in the median, but by 19 to 28 in copper, TiN and AuAl₂, and in an earlier test by 38 in VN."}, "notes": ["The spectrum is that of independent particles, without local fields or spin–orbit coupling. The free electrons' damping isn't calculated, but taken as 0.1 eV. The transitions between bands are smeared by 0.1 eV, and their lifetimes, which would smooth peaks and dips, are left out.", "A reflectance is a flat surface's at normal incidence, and the colour is that of its mirror reflection in daylight. They and ε are means over polarisations. The film is free-standing and has that mean ε, and the sunlight is AM1.5G. The sphere is far smaller than the wavelength, and a value for a range is a mean over photon energy. The dip is the lowest clear local minimum from 390 to 750 nm, and its place is only rough.", "The lowest plasmon is taken as the first energy at which ε₁ rises through zero with an ε₂ under 2, or under 5 if that zero is sharp. The strongest peak of energy loss can lie far higher. Over 8 eV ε₁ often grazes zero, so the plasmon can be many eV wide, and another zero could have counted. Its energy hasn't been tested against measurement."], "structure": {"cell": {"a": 6.324, "c": 28.702}, "sites": [["Sr", "3a", 0, 0, 0], ["Sr", "6c", 0, 0, 0.1439], ["Mg", "3b", 0, 0, 0.5], ["Mg", "18h", 0.1662, 0.8338, 0.2585], ["Zn", "6c", 0, 0, 0.3336]], "relaxed_in": "r²SCAN", "starting_structure": "a calculated one from the Alexandria database"}, "values": {"unscreened_plasma_energy_of_free_electrons_eV": 4.01, "least_unscreened_plasma_energy_over_polarisations_eV": 3.87, "polarisation_of_plasmon_and_onset": "none, as they are those of the mean ε", "lowest_plasmon_eV": 9.95, "interband_onset_eV": null, "reflectance_percent": {"450 nm": 62, "550 nm": 70, "633 nm": 73, "650 nm": 74}, "permittivity_at_633_nm": {"ε1": -12, "ε2": 9.6}, "dip_in_reflectance": {"wavelength_nm": 460, "reflectance_percent": 62}, "interband_ε2": {"0.5 eV": 130, "0.75 eV": 56, "1 eV": 39, "1.25 eV": 19, "1.5 eV": 12, "2 eV": 9.2, "3 eV": 6.5, "5 eV": 1.9}, "plasmonic_quality_−ε1/ε2_at_633_nm": 1.3, "colour_CIELAB": {"L*": 87, "a*": 1, "b*": 6, "C*": 6}, "sunlight_absorbed_by_an_opaque_piece_percent": 24, "daylight_through_a_10_nm_film_percent": 39, "width_of_hyperbolic_range_eV": 0.0, "absorption_of_a_small_sphere_in_water_um2_per_um3": {"400 to 700 nm": 25, "700 to 1350 nm": 3.4}, "mean_interband_ε2_from_800_to_2500_nm": 43}, "ground_state": {"method": "r²SCAN", "program": "dft", "energy_above_hull_meV_per_atom": 23, "magnetic_order": "none"}, "notes_on_the_results": {"notes": ["The free electrons' plasma energy is 4.01 eV (3.9 across c and 4.3 along c). With the transitions between bands, the lowest plasmon lies at 9.95 eV, where the mean ε₁ rises through zero and ε₂, with the free electrons' part, is 0.26.", "The mean ε₂ of the transitions between bands is already over 1 at 0.3 eV, the lowest energy that is looked at, so no onset is given. A clear window, in which it stays under 1 just above the plasmon, is looked for only where the plasmon lies under 5 eV.", "Between 0.5 and 5 eV, a small sphere of it in water absorbs with its most prominent peak at 4.88 eV, where its cross-section for each volume is 230 μm² per μm³ and ε is −2.8 + 1.8i. The sphere's plasmon needs ε₁ near −3.5 and a small ε₂."]}, "run_times": {"this_property": ["r²SCAN single point with independent-particle optics (12 atoms, 196 k-points, 170 bands, k·p interpolation between the k-points): 87 s on 4 vCPUs (AMD EPYC)."]}}